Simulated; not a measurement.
{"defect": "interstitial O", "place": "5.7 Å into the amorphous SiO₂ from interface 2, 4H-SiC(1-100) under SiO₂", "stack": "SiO₂ on 4H-SiC(1-100)", "series": ["interstitial O in a stack of SiO₂ on 4H-SiC(1-100), by its depth at interface 1, 4H-SiC(1-100) under SiO₂"], "model": "The clean cell has 265 atoms and is 12.3 × 10.1 Å in the plane. It repeats 13 Å of 4H-SiC and 12 Å of amorphous SiO₂, with no vacuum. In the plane the 4H-SiC has r²SCAN's lattice constant (a = 3.078 Å). The film is one small, fully bonded network of about 2.2 g/cm³, which stands in for the glass. Interface 1 has seven Si–O, four C–Si and three C–O bonds to the film. Interface 2 has seven Si–O, five C–Si and two C–O bonds to the film. The cell is one of 48 networks that were annealed by switching bonds under a model of springs, with four H atoms on chosen sorts of site. The learned potential PET-MAD relaxed the lowest, and r²SCAN chose among eight for a low energy, a clean gap, a small field in the channel and a usual density. The cell was aged until 47 anneals and pushes with PET-MAD proposed nothing that r²SCAN put 0.01 eV lower. r²SCAN then relaxed its atoms and its period. A real interface has many local structures, and this is only one.", "method": "Plane-wave PAW DFT in our DFT code, with waves that fade out about a cutoff of 510 eV and end at 561, the one k-point (¼, ¼, ¼) and 0.01 eV of Gaussian smearing. The meta-GGA r²SCAN and the screened hybrid HSE06 each relaxed all the atoms, at a fixed lattice. The learned potential PET-MAD, which knows no charge, relaxed 76 starts near this site and proposed 16 forms. Rough neutral single points, and then the relaxed states' orbitals, suggested which charges could be stable with the Fermi level between about -1.6 and 4.7 eV on HSE06's scale below. No charge past ±4 was tried, nor past ±2 in a cell that differs from the clean one only by an O atom or an added H. r²SCAN relaxed the likeliest forms, and some that were built by rule, with the charge +2, +1, 0, −1 or −2. In each charge that it held, it also relaxed any new form among the lowest two that another learned potential found from those forms and 32 or more distortions. That search had two rounds, whose starts and forms are counted together, repeats included. The second had more and other distortions, and handed up to twice as many forms to r²SCAN. In the end, in the model of the images, one Gaussian and its dipole were replaced, unless that gave a lower energy, by three Gaussian charges of either sign, at the defect's centre and 4 Å above and below it, which add up to its own and are fitted to the far atoms' potential. The forms were then ranked again. HSE06 relaxed the lowest of them and further starts, with the charge +1, 0, −1 or −2. Each charge's lowest state was then solved again, in every functional, with a free spin and a search for lower electronic states. A charge counts only if it stays at the defect. Its periodic images are removed by this study's own solution of Komsa and Pasquarello's model, with a Gaussian charge and a fitted dipole between layers of calculated permittivity, lined up at the far atoms. As a check, HSE06 relaxed each state again in a cell of twice the area, without that search. A layer's band edges are calculated apart, in the same functional on a k-mesh, and lined up by the potential at its inner atoms. They are the bulk material's, and lack a thin layer's confinement, though a monolayer's are those of the lone sheet. A crystal's have r²SCAN's shift from spin–orbit coupling, which nothing else has, and a glass's lie in the tails of its bands. No energy has vibrations or temperature.", "known_errors": "Against 10 measured levels of dangling bonds at Si and SiC under SiO₂, HSE06 was 0.58 eV off on average (28% of the gap). That failed our check, as it did no better between like cases than predicting no change. On Si its +1/0 levels were on average 0.31 eV too low (28%), and its 0/−1 levels 0.13 eV too high (12%). On SiC those of a C adatom over a second-layer C, which may not be the measured centre, were 2.01 eV too high (62%). On the hollow site, which was tried afterwards, its +1/0 level was 0.43 eV too low (13%), and its 0/−1 level 0.92 eV too high (28%). Against 46 measured levels of main-group defects in bulk crystals, placed in the middle of such stacks' channels, HSE06 gave a value for 43, and was 0.13 eV off on average (7% of the gap). That missed our marks, but beat predicting no change between like cases. Against 24 measured levels of transition metals placed likewise, HSE06 was 0.18 eV off on average (13% of the gap). That passed our check. Against 9 measured levels in insulators, which are less surely assigned, HSE06 gave a value for 7, and was 0.54 eV off on average (8% of the insulator's calculated gap), mostly too low. That missed our marks, but beat predicting no change between like cases. Against 36 measured valence offsets at insulators, HSE06 was 0.73 eV off on average (36% of their size), mostly too low. That missed our marks, but beat predicting no change between like cases. HSE06's isotropic hyperfine couplings were a median of 22% from 9 measured ones. That missed our marks, but beat predicting no change between like cases. A 4×4 k-mesh moved r²SCAN's formation energies of seven defects by up to 0.03 eV (about 1%) in a stack on Si that is 12 Å wide, and a Si vacancy's by 0.18 eV (about 5%) in one of 11 Å. The search for forms had one round unless the method says two, and it can miss a lower one, above all in a glass. After one round, a harder search put some charge over 0.1 eV lower in r²SCAN in 18 of 70 random defects, by 0.55 eV on average (19% of those formation energies) and up to 1.3. After two, a third round did so in 8 of 50 others, by 0.47 eV on average (23% of those formation energies) and up to 1.0. A state with fewer than two unpaired electrons had our DFT code's light search for lower electronic states, and its standard one lowered none of 180 such states. In 139 defects, VASP's r²SCAN levels on the same structures differed by 0.02 eV on average (0.8% of the first layer's HSE06 gap).", "notes": ["A cell of twice the area moves HSE06's energy of charge −2 by -0.18 eV, so the values aren't converged to better than that.", "The defect may have further levels in its own layer's wider gap, since a charge whose orbital lies in the bands of 4H-SiC can't be kept on it here."], "conventions": "Edges, levels and orbitals count from each functional's own valence edge of 4H-SiC, where that layer comes nearest to the defect. A formation energy has the Fermi level there, and exchanges atoms with O₂ molecules. Atoms keep their numbers in the clean stack. The near atoms' places count from the defect's centre, with z across the layers. Each is at its periodic image nearest that, so a bond may cross the cell's edge. An IAO charge is an atom's charge in our DFT code's intrinsic atomic orbitals. A distortion includes any shift of whole layers against each other, which so small a cell can exaggerate.", "band_edges_eV": {"HSE06": {"4H-SiC": {"valence": 0.0, "conduction": 3.13}, "amorphous SiO₂": {"valence": -2.34, "conduction": 5.13}}, "HISS": {"4H-SiC": {"valence": 0.0, "conduction": 3.67}, "amorphous SiO₂": {"valence": -2.67, "conduction": 5.88}}, "TASK": {"4H-SiC": {"valence": 0.0, "conduction": 2.96}, "amorphous SiO₂": {"valence": -2.15, "conduction": 6.35}}, "r²SCAN": {"4H-SiC": {"valence": 0.0, "conduction": 2.6}, "amorphous SiO₂": {"valence": -1.92, "conduction": 4.44}}, "G₀W₀ from HSE06, in the bulk crystal, on HSE06's scale, with no like correction to the defect's levels": {"known_error": "G₀W₀'s edges aren't shown to be better than the hybrids'. It has no vertex terms or vibrations, its gap of Si is 1.41 eV, or 26% over the 1.12 measured at room temperature, and a start from r²SCAN made seven crystals' gaps 6 to 15% narrower.", "4H-SiC": {"valence": -0.68, "conduction": 3.01}}}, "lowest held charges as the Fermi level rises through the gap of 4H-SiC": {"HSE06": ["0", "−2"], "HISS": ["0", "−2"], "TASK": ["0", "−2"], "r²SCAN": ["0", "−2"]}, "charge_transition_levels": [{"charges": "0/−1", "eV": {"HSE06": 2.33, "HISS": 2.76, "TASK": 1.44, "r²SCAN": 1.6}, "against 4H-SiC": {"in the gap": ["HSE06", "HISS", "TASK", "r²SCAN"]}, "in_HSE06": {"both_charges_can_be_the_lowest": false, "mass_weighted_distortion_angstrom_root_u": 18.7, "note": "The two charges differ in their bonds, so the distortion and any relaxation energy include that rebonding, which may have a barrier.", "from the edges of 4H-SiC, eV": {"over_valence": 2.33, "under_conduction": 0.8}, "from the edges of amorphous SiO₂, eV": {"over_valence": 4.68, "under_conduction": 2.8}, "eV in a cell of twice the area": 2.34}}, {"charges": "0/−2", "eV": {"HSE06": 1.9, "HISS": 2.23, "TASK": 1.34, "r²SCAN": 1.35}, "against 4H-SiC": {"in the gap": ["HSE06", "HISS", "TASK", "r²SCAN"]}, "in_HSE06": {"both_charges_can_be_the_lowest": true, "mass_weighted_distortion_angstrom_root_u": 10.0, "note": "The two charges differ in their bonds, so the distortion and any relaxation energy include that rebonding, which may have a barrier.", "from the edges of 4H-SiC, eV": {"over_valence": 1.9, "under_conduction": 1.24}, "from the edges of amorphous SiO₂, eV": {"over_valence": 4.24, "under_conduction": 3.23}, "eV in a cell of twice the area": 1.82}}, {"charges": "−1/−2", "eV": {"HSE06": 1.46, "HISS": 1.7, "TASK": 1.23, "r²SCAN": 1.09}, "against 4H-SiC": {"in the gap": ["HSE06", "HISS", "TASK", "r²SCAN"]}, "in_HSE06": {"both_charges_can_be_the_lowest": false, "mass_weighted_distortion_angstrom_root_u": 21.8, "note": "The two charges differ in their bonds, so the distortion and any relaxation energy include that rebonding, which may have a barrier.", "from the edges of 4H-SiC, eV": {"over_valence": 1.46, "under_conduction": 1.68}, "from the edges of amorphous SiO₂, eV": {"over_valence": 3.8, "under_conduction": 3.67}, "eV in a cell of twice the area": 1.3}}], "U = E(q+1) + E(q−1) − 2E(q), in eV, by q": {"−1": {"HSE06": -0.88, "HISS": -1.06, "TASK": -0.21, "r²SCAN": -0.51}}, "charge_states": [{"charge": "0", "formation_energy_eV": {"HSE06": 0.82, "HISS": 0.76, "r²SCAN": 0.76}, "in_HSE06": {"net_spin_moment_mu_B": 0, "atoms": [{"atom": "O266", "bonds_angstrom": {"O202": 1.447, "Si189": 1.658}, "bond_angles_degrees": [105.2], "iao_charge": -0.5}, {"atom": "Si189", "bonds_angstrom": {"O216": 1.59, "O260": 1.608, "O239": 1.615, "O266": 1.658}, "bond_angles_degrees": [106.0, 107.0, 108.1, 108.8, 110.3, 116.3], "iao_charge": 1.86, "iao_charge_in_the_clean_stack": 1.86}, {"atom": "O202", "bonds_angstrom": {"O266": 1.447, "Si190": 1.657}, "bond_angles_degrees": [106.8], "iao_charge": -0.48, "iao_charge_in_the_clean_stack": -0.91}], "new_bonds_angstrom": {"Si189–O266": 1.66, "O202–O266": 1.45}, "broken_bonds_angstrom": {"Si189–O202": 2.47}, "largest_move_of_a_host_atom_angstrom": {"within 5 Å": 0.76, "beyond": 0.22}, "localised_orbitals": [{"eV": -1.34, "spin": "both", "filling": 1.0, "share_on_the_near_atoms": 0.91, "largest_shares": {"O202": 0.41, "O266": 0.39}}], "included_correction_for_periodic_images_eV": 0.0, "near_atoms_angstrom": {"O266": [0.0, 0.0, 0.0], "O202": [-0.5, -1.34, -0.25], "Si189": [-0.22, 0.82, -1.42], "Si190": [-0.6, -2.09, 1.22], "O216": [-1.6, 0.36, -2.07], "O260": [-0.39, 2.38, -1.08], "O239": [1.09, 0.68, -2.36], "O208": [-1.25, -0.99, 2.25], "O206": [0.84, -2.43, 1.86], "Si191": [-1.27, 0.52, 2.88], "O201": [-2.24, 1.44, 1.95], "O241": [0.12, 1.37, 3.02], "O259": [1.98, -2.97, -0.37], "O233": [1.87, -1.76, -2.73], "Si184": [2.29, -0.22, -2.96], "O218": [-1.33, -3.51, 0.8], "Si195": [2.23, -2.96, 1.22]}}, "change of HSE06's formation energy in a cell of twice the area, eV": -0.03, "higher_forms_without_the_electronic_search": {"r²SCAN": [{"eV_higher": 0.62, "net_spin_moment_mu_B": 0, "new_bonds_angstrom": {"Si189–O266": 1.66, "O260–O266": 1.45}, "broken_bonds_angstrom": {"Si189–O260": 2.52}}, {"eV_higher": 0.84, "net_spin_moment_mu_B": 0, "new_bonds_angstrom": {"Si176–O239": 1.66, "Si184–O266": 1.61, "Si189–O266": 1.61, "O239–O260": 1.47}, "broken_bonds_angstrom": {"Si176–O260": 2.82, "Si184–O239": 3.88, "Si189–O239": 2.32}}, {"eV_higher": 1.09, "net_spin_moment_mu_B": 0, "new_bonds_angstrom": {"Si172–O266": 1.66, "O226–O266": 1.45}, "broken_bonds_angstrom": {"Si172–O226": 2.58}}]}}, {"charge": "−1", "formation_energy_eV": {"HSE06": 3.15, "HISS": 3.52, "r²SCAN": 2.36}, "in_HSE06": {"net_spin_moment_mu_B": 1, "atoms": [{"atom": "O266", "bonds_angstrom": {"Si179": 1.581, "Si171": 1.744}, "bond_angles_degrees": [138.9], "iao_charge": -0.88}, {"atom": "O244", "bonds_angstrom": {"Si171": 1.66}, "iao_charge": -0.58, "iao_charge_in_the_clean_stack": -0.92}, {"atom": "Si179", "bonds_angstrom": {"O266": 1.581, "O214": 1.626, "O197": 1.639, "O221": 1.645}, "bond_angles_degrees": [103.0, 106.0, 106.3, 112.4, 113.0, 115.8], "iao_charge": 1.82, "iao_charge_in_the_clean_stack": 1.85}], "new_bonds_angstrom": {"Si171–O266": 1.74, "Si179–O266": 1.58}, "broken_bonds_angstrom": {"Si179–O244": 2.76}, "largest_move_of_a_host_atom_angstrom": {"within 5 Å": 1.46, "beyond": 0.22}, "hirshfeld_spins": {"O244": 0.79, "O266": 0.13}, "hyperfine_couplings_MHz": [{"atom": "O244", "isotope": "O-17", "isotropic": -40.7, "principal_values": [-303.9, 89.4, 92.2]}, {"atom": "O266", "isotope": "O-17", "isotropic": -12.8, "principal_values": [-63.9, 12.6, 12.8]}, {"atom": "Si171", "isotope": "Si-29", "isotropic": 44.9, "principal_values": [43.0, 45.4, 46.3]}, {"atom": "O223", "isotope": "O-17", "isotropic": -9.0, "principal_values": [-28.9, 0.9, 1.0]}], "localised_orbitals": [{"eV": 3.71, "spin": "down", "filling": 0.0, "share_on_the_near_atoms": 0.98, "largest_shares": {"O244": 0.75, "O266": 0.13}}], "included_correction_for_periodic_images_eV": 0.2, "near_atoms_angstrom": {"O202": [-0.17, -0.59, -0.2], "Si189": [-0.27, 0.55, -1.35], "Si190": [-0.52, -1.71, 0.96], "O260": [-0.42, 2.16, -1.03], "O239": [1.08, 0.48, -2.25], "O208": [-1.28, -0.77, 2.09], "O216": [-1.63, 0.24, -2.12], "O206": [0.81, -2.2, 1.74], "Si191": [-1.26, 0.69, 2.81], "O201": [-2.08, 1.74, 1.9], "O241": [0.18, 1.47, 3.05], "O218": [-1.21, -3.14, 0.39], "O259": [1.97, -2.88, -0.41], "Si184": [2.28, -0.32, -2.96], "Si195": [2.2, -2.84, 1.2], "O233": [1.93, -1.9, -2.87], "O221": [2.32, 3.07, 1.15], "O197": [3.63, 0.74, 1.71], "Si179": [3.74, 2.37, 1.6], "O266": [4.81, 2.85, 0.55], "O214": [3.94, 2.92, 3.12], "O244": [-5.85, 1.96, 1.74], "Si171": [-5.77, 2.83, 0.33]}}, "change of HSE06's formation energy in a cell of twice the area, eV": -0.02, "higher_forms_without_the_electronic_search": {"HSE06": [{"eV_higher": 0.18, "net_spin_moment_mu_B": 1, "new_bonds_angstrom": {"Si179–O266": 1.67}}], "r²SCAN": [{"eV_higher": 0.21, "net_spin_moment_mu_B": 1, "new_bonds_angstrom": {"Si179–O266": 1.66}}, {"eV_higher": 0.56, "net_spin_moment_mu_B": 1, "new_bonds_angstrom": {"Si183–O266": 1.65}}]}}, {"charge": "−2", "formation_energy_eV": {"HSE06": 4.61, "HISS": 5.22, "r²SCAN": 3.46}, "in_HSE06": {"net_spin_moment_mu_B": 0, "atoms": [{"atom": "O266", "bonds_angstrom": {"Si191": 1.61, "Si189": 1.666}, "bond_angles_degrees": [130.0], "iao_charge": -0.94}, {"atom": "Si191", "bonds_angstrom": {"O266": 1.61, "O201": 1.631, "O241": 1.651, "O208": 1.652}, "bond_angles_degrees": [99.7, 101.9, 107.1, 109.3, 109.8, 127.6], "iao_charge": 1.82, "iao_charge_in_the_clean_stack": 1.84}, {"atom": "O213", "bonds_angstrom": {"Si4": 1.54}, "iao_charge": -0.97, "iao_charge_in_the_clean_stack": -0.89}], "new_bonds_angstrom": {"Si189–O266": 1.67, "Si191–O266": 1.61}, "broken_bonds_angstrom": {"Si191–O213": 2.8}, "largest_move_of_a_host_atom_angstrom": {"within 5 Å": 1.07, "beyond": 0.22}, "localised_orbitals": [{"eV": 0.41, "spin": "both", "filling": 1.0, "share_on_the_near_atoms": 0.91, "largest_shares": {"O266": 0.37, "O202": 0.26, "O260": 0.13, "O216": 0.06}}], "included_correction_for_periodic_images_eV": 0.89, "near_atoms_angstrom": {"O266": [0.11, 0.85, 0.57], "Si189": [-0.2, 0.55, -1.04], "O202": [-0.28, -1.19, -0.68], "Si190": [-0.58, -1.93, 0.71], "Si191": [-0.85, 0.7, 1.86], "O208": [-1.31, -0.88, 1.76], "O239": [1.12, 0.46, -2.07], "O216": [-1.69, 0.45, -1.82], "O260": [-0.31, 2.27, -1.2], "O206": [0.75, -2.35, 1.58], "O201": [-2.15, 1.66, 1.68], "O241": [0.12, 1.4, 3.0], "O218": [-1.34, -3.38, 0.4], "Si184": [2.28, -0.26, -2.87], "O259": [2.12, -3.05, -0.46], "Si195": [2.17, -2.94, 1.15], "O233": [2.02, -1.87, -2.88], "O213": [-1.7, 0.36, 4.5], "Si4": [-1.56, 0.88, 5.94]}}, "change of HSE06's formation energy in a cell of twice the area, eV": -0.18, "higher_forms_without_the_electronic_search": {"r²SCAN": [{"eV_higher": 0.94, "net_spin_moment_mu_B": 0, "new_bonds_angstrom": {"Si171–O266": 1.75, "Si179–O266": 1.64}}]}}], "to_add_to_HSE06's_formation_energies_eV": {"with O from amorphous SiO₂ that is in equilibrium with the element Si": 4.29}, "charges_tried_and_not_held": {"HSE06": {"+1": "a hole lay in the stack's own filled states, wholly or in part"}, "r²SCAN": {"+2": "a hole lay in the stack's own filled states, wholly or in part", "+1": "a hole lay in the stack's own filled states, wholly or in part"}}, "agreement_of_the_functionals": {"formation_energies_of_one_sign": "3 of 3"}, "run_times": ["r²SCAN relaxation in our DFT code (265 atoms): 40 s on 16 vCPUs (AMD EPYC).", "search of the defect's forms with the learned potential PET-MAD, 2 runs (266 atoms): 354 to 608 s each on 16 vCPUs (AMD EPYC, Intel Xeon).", "r²SCAN single point with a search for lower states in our DFT code (265 atoms): 95 s on 16 vCPUs (AMD EPYC).", "r²SCAN rough single points on the proposed forms in our DFT code, 4 runs (266 atoms): 95 to 121 s each on 16 vCPUs (AMD EPYC 9755, Intel Xeon 6975P-C).", "r²SCAN relaxation in our DFT code, 18 runs (265 to 266 atoms): 9 to 18 s each on one H100.", "relaxations with a learned potential, and not DFT, 6 runs (266 atoms): 7 to 15 s each on one shared H100.", "r²SCAN single point with a search for lower states in our DFT code, 3 runs (266 atoms): 11 to 12 s each on one H100.", "HSE06 relaxation in our DFT code (265 atoms): 244 s on 16 vCPUs (AMD EPYC).", "HSE06 single point with a search for lower states in our DFT code (265 atoms): 29 s on one H200.", "HSE06 relaxation in our DFT code, 9 runs (266 to 531 atoms): 13 to 56 s each on one H100.", "HSE06 single point with a search for lower states in our DFT code, 4 runs (266 atoms): 29 to 70 s each on one H100.", "HISS single point with a search for lower states in our DFT code, 4 runs (265 to 266 atoms): 44 to 60 s each on one H100.", "TASK single point with a search for lower states in our DFT code, 3 runs (266 atoms): 11 to 13 s each on one H100.", "TASK single point with a search for lower states in our DFT code (265 atoms): 78 s on 16 vCPUs (AMD EPYC)."]}